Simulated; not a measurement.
{"formula": "GdBO3", "space_group": "C2/c", "property": "refractive index and optical absorption", "method": {"name": "r²SCAN by independent particles, moved to HSE06's gap, without excitons, local fields, phonons or spin–orbit coupling", "program": "dft", "known_error": "We have no test on magnets, and in our tests on 54 other crystals with direct gaps over 1.2 eV, it missed the refractive index measured below the gap by 3% on average."}, "notes": ["In a magnet one shift for all transitions is crude, and those within an ion's own shell, which colour many such crystals, are missing. r²SCAN misplaces the f levels of Gd, so the transitions from or to them are unreliable.", "The onsets share the error of HSE06's gap. In our tests on 19 crystals other than halides to which it gave over 6 eV, HSE06 missed the measured gap, mostly an edge of absorption, by 0.65 eV on average, and was usually too narrow.", "Coordinates of k are in the reciprocal axes of the conventional cell.", "The remaining notes are on the crystal's structure and ground state.", "The gap in r²SCAN is typically 20 to 30% too narrow, by our tests.", "r²SCAN can choose the wrong magnetic order, or give one to a crystal that really has none."], "caution": "The crystal's structure or ground state is in some doubt; see the notes after the results.", "values": {"refractive_index_at_long_wavelengths": 1.79, "electronic_permittivity": 3.21, "refractive_index_at_589_nm": 1.81, "birefringence_at_long_wavelengths": 0.009, "birefringence_at_589_nm": 0.008, "abbe_number": 72, "onset_of_direct_absorption_at_1_per_μm_eV": 7.06, "onset_above_band_gap_eV": 0.07, "onset_of_direct_absorption_at_10_per_μm_eV": 7.42, "direct_absorption_at_589_nm_per_μm": 0, "efficiency_of_an_ideal_solar_cell_0.5_μm_thick_by_direct_absorption_percent": 0.0}, "measured": ["Measured on GdBO3 (phase not stated): refractive index 1.822 (at 589 nm, middle principal value).", "Measured on GdBO3 (phase not stated): refractive index 1.831 (at 589 nm, greatest principal value)."], "structure": {"cell": {"a": 11.48, "b": 6.638, "c": 9.675, "beta": 112.89}, "sites": [["Gd", "4c", 0.25, 0.25, 0], ["Gd", "8f", 0.0858, 0.2433, 0.4993], ["B", "4e", 0, 0.8208, 0.25], ["B", "8f", 0.1185, 0.4637, 0.247], ["O", "4e", 0, 0.3692, 0.25], ["O", "8f", 0.0475, 0.0691, 0.8898], ["O", "8f", 0.1062, 0.3105, 0.7479], ["O", "8f", 0.1257, 0.409, 0.1058], ["O", "8f", 0.2205, 0.409, 0.3868]], "relaxed_in": "r²SCAN", "starting_structure": "a calculated one from the Materials Project"}, "ground_state": {"method": "r²SCAN", "program": "dft", "energy_above_hull_meV_per_atom": 0, "magnetic_order": "antiferromagnetic", "kind_of_order_is_decided_in_this_method": false}, "notes_on_the_results": {"notes": ["Every transition is moved up by 2.10 eV, which makes the least direct gap 7.01 eV, as in HSE06. That is also its band gap, to within 0.02 eV.", "The transition across r²SCAN's least direct gap, at a point near k = (0.12, 0.23, 0.32), is forbidden or nearly so: its Kane energy 2|p|²/m is under 0.01 eV. The first transition at that point whose mean Kane energy is 1 eV or more lies 2.56 eV higher.", "The polarisations' onsets lie close together: their spread, from where one reaches 1 per μm to where all do, is 0.01 eV.", "Up to 14 eV, the mean ε₂, smoothed, has a peak of 4.3 at 11.1 eV.", "The remaining notes are on the crystal's structure and ground state.", "The magnetic order is undecided, since the lowest states are too close to rank with confidence.", "The gap depends on the order: in r²SCAN and on the same k-points, another state, with a net moment of 2.3 μB per formula unit, has a gap that is 0.08 eV narrower."]}, "run_times": {"this_property": ["HSE06 single point with band energies (30 atoms, 18 k-points, bands at 8 k-points, spin-polarised): 2.3 min on 16 vCPUs (AMD EPYC).", "r²SCAN single point with independent-particle optics, 2 runs (30 atoms, 144 k-points, spin-polarised): 4.9 min (1 k-point for the optics, 124 empty bands) and 31 min (151 empty bands) on 16 vCPUs (AMD EPYC).", "Together these used 10 vCPU-hours."]}}